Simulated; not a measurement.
{"property": "XPS core-level shifts at a defect", "host": "zircon, ZrSiO₄", "formula": "ZrSiO4", "space_group": "I4_1/amd", "defect": "an interstitial H", "symbol": "H_i(+1)", "charge": 1, "series": ["Core-level shifts of the host's atoms around an interstitial guest in zircon, ZrSiO₄"], "method": "Every value is calculated by DFT, and not measured, in the plane-wave PAW program VASP 6.6.1. The cell has 180 sites, on a lattice from r²SCAN in our DFT code, with one mean-value k-point, a cutoff of 410 eV and the PAW files H, O, Si_GW and Zr_sv. The start is the lowest state of this charge in an earlier search of many sites, shapes and spins, in r²SCAN and HSE06. Its relaxation is in the meta-GGA r²SCAN, as a closed shell. That state's bonds, charges and core levels are used to choose at most three atoms, within 5.5 Å of the defect. On that structure, r²SCAN, the screened hybrid HSE06 and the GGA PBEsol give each one's binding energy as the difference of two total energies (ΔSCF), without and with a whole core hole. Its electron leaves the cell, the valence electrons relax, and the atoms and the other core electrons are held. The hole has no spin, and there is no spin–orbit coupling. Such an energy holds a constant of the PAW file, so only its shift is given, from a reference in the same supercell. Our own code aligns each cell with the perfect one by its far atoms' core levels, and takes out the potential of a charged defect's images, as Kumagai and Oba's point charges (Phys. Rev. B 89, 195205) in the crystal's calculated static permittivity. Bader charges are from critic2, with the smooth valence density summed in the whole density's basins, so they can differ from all-electron ones. The warm-ups start from neutral atoms' density, which in a charged cell draws a harmless warning from VASP's mixer (BRMIX).", "definitions": "A positive shift is to a higher binding energy. It's that between two peaks of one sample, with one Fermi level, in the limit of few defects. A defect that moves the Fermi level also moves all the peaks together, which isn't counted. A charged defect's own potential is counted, with no screening by free carriers or by a nearby defect of the other sign. The initial-state part is from the Kohn–Sham core level in the ground state, and the screening part is the rest, which is negative where the electrons screen the hole better than at the reference. The final state is the one that an SCF with a closed shell reached, and there are no satellites, widths or intensities. Few atoms lie beside a dilute defect, so a shift doesn't show that its peak could be seen. A small v is a vacancy.", "lab_check": "This method missed its lab check, whose mark was a mean miss of 25%. On 36 shifts of a host's atom with one or two known bonds changed, r²SCAN's mean miss was 0.63 eV, or 56% of the measured shifts' mean size (59% in HSE06 and 52% in PBEsol). Of the 34 that were measured at 0.3 eV or more, it gave 33 the right sign and 1 almost no shift, but it gave the smaller shift of Si–H in silicon the wrong sign. All are lines of O, C, Si, Ge or As, so no metal's line was checked, and none was measured at a lone defect in a bulk crystal. They are of the same bond at a surface, at an interface or in a film, where its strain, screening and charge differ. Our shift was too large in 13 of the 14 where our defect was charged (mostly O–H), and too small in 15 of the 22 where it was neutral. On 6 shifts between two forms of a guest, mostly in heavily doped or implanted samples, r²SCAN's mean miss was 2.55 eV (89%), with every sign right. Most of that miss is from two shifts in SiO₂ between forms of opposite charge, which it made about 2.5 times too large.", "known_error": "In our tests in r²SCAN, a cell about twice as large moved 35 shifts at 16 charged defects by a mean 0.02 eV (1.5% of their mean size) and at most 0.08, and 12 shifts at 6 neutral ones by a mean 0.04 eV (6%) and at most 0.15, at a deep defect in silicon. A cutoff of 600 eV with harder PAW files for the light elements moved 20 shifts by a mean 0.01 eV (0.7%). Like atoms' core levels in the perfect cells differ by up to 0.04 eV, and mostly by under 0.01, so a shift of under 0.1 eV means little. Searching 61 defects again, with three times the random moves, found a lower state at 7 of their 183 stable charges (4%).", "notes": ["H has no core level.", "In our tests on a few gas molecules, the frozen core of this PAW file for Si made Si 2p shifts about 10% larger than all-electron ΔSCF's in PySCF with bonds to F or Cl, and about 20% with bonds to O."], "lines": [{"line": "O 1s", "atom": "O2", "which": "an O that is bonded to H, and is on or near a site of its own, 1.0 Å from the nearest part of the defect", "neighbours_in_r²SCAN": "1 H at 1.00 Å, 1 Si at 1.71 Å and 2 Zr at 2.32 to 2.49 Å", "Bader_charge_in_r²SCAN_e": -1.48, "against": "the line of O in the perfect crystal", "shift_eV": {"r²SCAN": 2.8, "HSE06": 2.84, "PBEsol": 2.61}, "agreement_between_methods": "The three methods agree on the sign. They span 0.23 eV, or 8% of their mean size.", "parts_in_r²SCAN_eV": {"initial_state": 2.28, "screening": 0.52}, "alignment_and_images_included_in_r²SCAN_eV": 0.27, "reference_sites_in_r²SCAN": [{"neighbours": "1 Si at 1.62 Å and 2 Zr at 2.13 to 2.28 Å", "Bader_charge_e": -1.48}]}, {"line": "Si 2p", "atom": "Si4", "which": "of the Si at and around the defect, the one with the largest initial-state shift, which is on or near a site of its own, 2.2 Å from the nearest part of the defect", "neighbours_in_r²SCAN": "4 O at 1.60 to 1.71 Å", "Bader_charge_in_r²SCAN_e": 3.18, "against": "the line of Si in the perfect crystal", "shift_eV": {"r²SCAN": 0.86, "HSE06": 0.88, "PBEsol": 0.81}, "agreement_between_methods": "The three methods agree on the sign. They span 0.07 eV, or 8% of their mean size.", "parts_in_r²SCAN_eV": {"initial_state": 0.8, "screening": 0.06}, "alignment_and_images_included_in_r²SCAN_eV": 0.26, "reference_sites_in_r²SCAN": [{"neighbours": "4 O at 1.62 Å", "Bader_charge_e": 3.19}]}, {"line": "Zr 3d", "atom": "Zr12", "which": "of the Zr at and around the defect, the one with the largest initial-state shift, which is on or near a site of its own, 2.9 Å from the nearest part of the defect", "neighbours_in_r²SCAN": "8 O at 2.09 to 2.49 Å", "Bader_charge_in_r²SCAN_e": 2.75, "against": "the line of Zr in the perfect crystal", "shift_eV": {"r²SCAN": 0.45, "HSE06": 0.48, "PBEsol": 0.43}, "agreement_between_methods": "The three methods agree on the sign. They span 0.05 eV, or 11% of their mean size.", "parts_in_r²SCAN_eV": {"initial_state": 0.44, "screening": 0.01}, "alignment_and_images_included_in_r²SCAN_eV": 0.26, "reference_sites_in_r²SCAN": [{"neighbours": "8 O at 2.13 to 2.28 Å", "Bader_charge_e": 2.75}]}], "structure_in_r²SCAN": {"shape": "One H lies between the sites, with 1 O at 1.00 Å.", "largest_force_eV_per_Å": 0.03, "triplet_above_the_closed_shell_at_this_structure_and_k_point_eV": 5.35, "nearest_and_most_shifted_atoms": {"columns": "atom, x, y and z (Å from the defect's middle), Bader charge (e), and initial-state shift (eV; O 1s, Si 2p and Zr 3d) from its own site in the perfect crystal, or for one of the defect's own atoms from its reference", "rows": ["H1 0.000 0.000 0.000 +0.68 –", "O2 -0.984 0.134 -0.076 -1.48 +2.28", "O3 1.852 0.139 0.411 -1.50 +0.54", "Si4 -1.279 1.480 0.931 +3.18 +0.80", "O5 0.788 1.393 -1.715 -1.49 +0.37", "O6 0.774 -1.959 -1.054 -1.49 +0.32", "O7 -0.073 -2.001 1.283 -1.49 +0.29", "O8 -0.065 1.474 1.982 -1.49 +0.43", "Si9 2.016 1.382 -0.643 +3.18 +0.35", "Zr10 -1.322 -2.090 -0.635 +2.73 +0.44", "O11 -1.324 2.574 -0.237 -1.50 +0.53", "Zr12 -1.286 1.404 -2.200 +2.75 +0.44", "O13 -1.298 -0.733 -2.499 -1.49 +0.33", "Zr14 2.031 -1.987 0.872 +2.75 +0.28", "O15 2.040 2.579 0.446 -1.49 +0.27", "Si16 -1.291 -1.958 2.361 +3.19 +0.26", "O17 -2.524 1.339 1.920 -1.50 +0.45", "O18 -1.296 -4.096 -0.212 -1.46 +0.51"]}, "primitive_cell_Å": ["3.3114 3.3114 2.9940", "-3.3114 -3.3114 2.9940", "3.3114 -3.3114 -2.9940"], "supercell_matrix": [[-3, -2, -2], [2, 0, -1], [0, -1, 2]], "nearest_image_Å": 13.8}, "run_times": ["r²SCAN relaxation in VASP, with core levels and a triplet's single point (181 atoms): 1,718 s on 16 vCPUs (AMD EPYC).", "r²SCAN relaxation of the perfect cell in VASP, with core levels (180 atoms): 726 s on 16 vCPUs (AMD EPYC).", "r²SCAN single point in VASP, and its Bader charges in critic2, 2 runs (180 to 181 atoms): 317 to 354 s each on 16 vCPUs (Intel Xeon).", "r²SCAN single points without a core hole and with each, in VASP, from a semilocal warm-up, 4 runs (180 to 181 atoms): 454 to 1,081 s each on 16 vCPUs (AMD EPYC).", "HSE06 single point without a core hole, in VASP, from a semilocal warm-up, 2 runs (180 to 181 atoms): 1,585 to 1,903 s each on 16 vCPUs (AMD EPYC).", "HSE06 single point with a core hole, in VASP, from a semilocal warm-up, 6 runs (180 to 181 atoms): 1,091 to 1,931 s each on 16 vCPUs (AMD EPYC, Intel Xeon).", "PBEsol single points without a core hole and with each, in VASP, from a semilocal warm-up, 4 runs (180 to 181 atoms): 342 to 433 s each on 16 vCPUs (AMD EPYC).", "PBEsol single point without a core hole, in VASP, from a semilocal warm-up (180 atoms): 254 s on 16 vCPUs (AMD EPYC)."]}